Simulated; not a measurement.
{"material": "Ti on α-Ga₂O₃(11-20)", "family": "contacts to zinc oxide and gallium oxide", "design": {"semiconductor": "alpha-Ga2O3", "face": "(11-20)", "contact": "Ti"}, "name": "Ti on α-Ga₂O₃(11-20)", "semiconductor": "alpha-Ga2O3", "semiconductor_face": "(11-20)", "contact": "Ti", "contact_structure": "hcp", "contact_space_group": "P6_3/mmc", "spin": "none, so any magnetic order is left out", "terminating_element": null, "segregated_element": null, "method": "Periodic cells of alternating semiconductor and contact, each with two interfaces and its own orientation of the contact, which takes the strain. The learned potential PET-MAD chose each cell's endings and arrangement. Our DFT code then relaxed all but the semiconductor's middle in r²SCAN (PAW, 480 eV). A barrier joins r²SCAN's Fermi level to the bulk's HSE06 band edges through the electrostatic potential in that middle, with spin–orbit coupling in the valence edge. It and the interface energy are means of the cell's two interfaces. The interface energy is against the bulk semiconductor and the strained contact, whose strain energy is the learned potential's, at the chemical potentials given, which are in the middle of any range that is left free, and against the pure element for any added atoms. That with no reservoir has each cell at the potentials that favour it least, of those that the two crystals allow. A relaxation has settled once its forces are under 0.12 eV/Å and the next step promises under 0.03 eV, or once they are under 0.35 eV/Å and two steps have gained under 0.03 eV.", "check_against_measurements": {"summary": "This method failed its comparison with measurements on such contacts. Against published electron barriers of 28 contacts on ZnO and β-Ga₂O₃, it was 0.57 eV off (root mean square), and 0.28 eV too low on average. The difference between two contacts was 0.75 eV off, which is worse than the 0.25 eV of predicting none, as it makes barriers vary with the metal far more than measured ones do. Compounds and interface energies are unchecked. That comparison came before the search was made to favour stoichiometric faces, and a rerun of most of its cases was still worse than predicting none. The calculated gaps of ZnO and β-Ga₂O₃ are only 2.50 and 4.19 eV, against a measured 3.35 (as quoted in Allen's thesis, University of Canterbury, 2008) and 4.88 (as quoted by Mock et al., Physical Review B 96, 245205, 2017), so hole barriers are probably too low. So these values are this method's, and aren't known to be a real contact's.", "properties": {}}, "notes": ["every interface is clean and at 0 K; the search lets the outer 3 to 4 Å of each crystal mix, which for a reactive metal can take up most or all of the contact, as that may be only 11 Å thick", "the search is short and can miss the lowest arrangement, and the barriers have no image lowering or band bending", "the k-mesh is shifted to leave out the zone's centre, so states at a band's very edge aren't sampled; a negative barrier means that the Fermi level lies in the band, and its size is rough", "VASP supplied the band edges' small steps from the k-mesh to the true extrema, and the spin–orbit shift", "in choosing the cells, any more or less O than a stoichiometric face has was priced at whichever end of the semiconductor's range of chemical potentials favours it least"], "caution": "Some of these results are doubtful; see the notes after them.", "electron_barrier_eV": 0.4, "hole_barrier_eV": 4.22, "hse06_band_gap_eV": 4.62, "interface_energy_J_per_m2": -5.44, "interface_energy_with_no_reservoir_J_per_m2": -2.94, "values_are": "means over the cells", "cells_without_a_result": 0, "barrier_standard_error_eV": 0.27, "barrier_standard_error_is": "from the 0.27 eV by which such a contact's cells usually scatter", "chemical_potentials_against_the_elements_eV": {"Ga": -2.59, "O": -1.72, "Ti": 0.0}, "cells": [{"contact_face": "(10-10)", "contact_strains_percent": [-1.9, -3.4], "area_angstrom2": 38.7, "formula": "Ga32O55Ti33", "electron_barrier_eV": 0.4, "hole_barrier_eV": 4.22, "interface_energy_J_per_m2": -5.44, "k_mesh": [6, 4, 1], "largest_force_eV_per_angstrom": 0.108, "relaxation_settled": true, "thickest_mixed_layer_angstrom": 2.0, "contact_atoms": 33, "contact_atoms_over_3.6_angstrom_from_the_semiconductors": 16, "structure_from_the_learned_potential": {"lattice_angstrom": [[5.325, 0.0, 0.0], [0.659, 7.264, 0.0], [-0.316, 2.715, 36.671]], "species": ["Ti", "Ti", "Ti", "Ti", "Ti", "Ti", "O", "O", "Ti", "O", "O", "O", "Ti", "Ti", "Ti", "O", "O", "Ga", "Ga", "Ga", "Ga", "O", "O", "O", "O", "O", "O", "Ga", "Ga", "Ga", "Ga", "O", "O", "O", "O", "O", "O", "Ga", "Ga", "Ga", "Ga", "O", "O", "O", "O", "O", "O", "Ga", "Ga", "Ga", "Ga", "O", "O", "O", "O", "O", "O", "Ga", "Ga", "Ga", "Ga", "O", "O", "O", "O", "O", "O", "Ga", "Ga", "Ga", "Ga", "O", "O", "O", "O", "O", "O", "Ga", "Ga", "Ga", "Ga", "O", "O", "O", "O", "O", "O", "Ga", "Ga", "Ga", "Ga", "O", "Ti", "Ti", "O", "O", "Ti", "O", "O", "O", "Ti", "Ti", "Ti", "Ti", "Ti", "Ti", "Ti", "Ti", "Ti", "Ti", "Ti", "Ti", "Ti", "Ti", "Ti", "Ti", "Ti", "Ti", "Ti", "Ti"], "cartesian_positions_angstrom": [[1.545, 5.485, -15.028], [4.467, 0.294, -15.161], [3.233, 2.779, -14.643], [1.205, 1.044, -13.333], [3.858, 5.741, -13.296], [1.183, 3.754, -12.798], [2.767, 2.445, -12.74], [5.445, 2.26, -12.029], [3.933, 0.972, -11.946], [5.15, 4.894, -11.873], [2.87, 7.23, -11.952], [2.59, 4.737, -11.768], [1.236, 6.226, -11.49], [3.969, 3.388, -11.232], [3.849, 5.934, -10.71], [4.656, -0.025, -10.305], [3.366, 1.986, -10.06], [1.595, 2.782, -8.949], [1.902, 6.233, -8.786], [4.579, 4.496, -8.675], [4.42, 1.18, -8.656], [0.898, 0.738, -8.133], [4.71, 2.87, -7.823], [3.156, 5.377, -7.639], [0.506, 5.463, -7.44], [3.495, 0.633, -7.112], [2.104, 2.9, -6.987], [1.58, 1.084, -6.302], [1.914, 4.686, -6.252], [4.325, 6.204, -6.241], [3.957, 2.605, -6.129], [3.875, 4.375, -5.454], [2.389, 6.578, -5.524], [5.466, 1.802, -5.267], [2.817, 1.794, -4.74], [1.198, 4.343, -4.528], [5.099, 6.554, -4.534], [1.357, 2.582, -3.738], [4.298, 1.05, -3.738], [4.627, 4.682, -3.738], [1.687, 6.214, -3.738], [0.873, 0.713, -2.982], [4.781, 2.919, -2.982], [3.157, 5.448, -2.76], [5.819, 5.448, -2.225], [3.536, 0.713, -2.003], [2.119, 2.919, -2.003], [4.349, 6.214, -1.246], [1.965, 4.682, -1.246], [1.635, 1.05, -1.246], [4.019, 2.582, -1.246], [3.865, 4.345, -0.489], [2.449, 6.551, -0.489], [5.49, 1.816, -0.267], [2.827, 1.816, 0.267], [1.203, 4.345, 0.489], [5.111, 6.551, 0.489], [1.357, 2.582, 1.246], [4.298, 1.05, 1.246], [4.627, 4.682, 1.246], [1.687, 6.214, 1.246], [0.873, 0.713, 2.003], [4.781, 2.919, 2.003], [3.157, 5.448, 2.225], [0.494, 5.448, 2.76], [3.536, 0.713, 2.982], [2.119, 2.919, 2.982], [4.349, 6.214, 3.738], [1.965, 4.682, 3.738], [1.635, 1.05, 3.738], [4.019, 2.582, 3.738], [3.85, 4.353, 4.536], [2.45, 6.56, 4.511], [5.492, 1.81, 4.727], [2.834, 1.815, 5.314], [1.178, 4.353, 5.5], [5.096, 6.541, 5.513], [4.332, 1.029, 6.19], [1.69, 6.17, 6.209], [1.352, 2.607, 6.225], [4.576, 4.767, 6.3], [4.788, 2.938, 6.933], [0.897, 0.714, 6.946], [3.066, 5.398, 7.247], [5.788, 5.488, 7.842], [2.048, 2.891, 8.123], [3.63, 0.745, 8.14], [3.889, 2.578, 8.487], [1.604, 0.878, 8.686], [2.017, 4.854, 8.779], [5.14, 6.586, 9.332], [4.592, 3.511, 9.808], [2.038, 6.801, 10.954], [3.528, 4.302, 11.041], [2.958, 0.731, 11.232], [1.859, 3.278, 11.339], [4.677, 6.734, 12.229], [0.522, 0.704, 12.427], [2.734, 5.567, 12.492], [4.267, 3.153, 12.552], [0.829, 4.296, 12.571], [2.394, 1.92, 12.606], [5.057, 1.882, 13.838], [1.917, 6.746, 13.88], [3.538, 4.402, 13.956], [1.584, 3.166, 15.214], [3.212, 0.655, 15.193], [5.419, 5.572, 15.355], [0.597, 0.773, 16.434], [2.75, 5.53, 16.46], [4.203, 3.084, 16.415], [4.541, 6.878, 17.892], [0.849, 4.26, 17.945], [2.423, 1.973, 18.24], [5.076, 1.893, 19.075], [1.806, 6.682, 18.98], [3.62, 4.604, 19.244], [3.187, 0.48, 20.562], [5.62, 5.602, 21.048], [1.572, 3.287, 20.618]]}, "structure_relaxed_in_r2scan": {"lattice_angstrom": [[5.325, 0.0, 0.0], [0.659, 7.264, 0.0], [-0.165, 2.787, 36.607]], "species": ["Ti", "Ti", "Ti", "Ti", "Ti", "Ti", "O", "O", "Ti", "O", "O", "O", "Ti", "Ti", "Ti", "O", "O", "Ga", "Ga", "Ga", "Ga", "O", "O", "O", "O", "O", "O", "Ga", "Ga", "Ga", "Ga", "O", "O", "O", "O", "O", "O", "Ga", "Ga", "Ga", "Ga", "O", "O", "O", "O", "O", "O", "Ga", "Ga", "Ga", "Ga", "O", "O", "O", "O", "O", "O", "Ga", "Ga", "Ga", "Ga", "O", "O", "O", "O", "O", "O", "Ga", "Ga", "Ga", "Ga", "O", "O", "O", "O", "O", "O", "Ga", "Ga", "Ga", "Ga", "O", "O", "O", "O", "O", "O", "Ga", "Ga", "Ga", "Ga", "O", "Ti", "Ti", "O", "O", "Ti", "O", "O", "O", "Ti", "Ti", "Ti", "Ti", "Ti", "Ti", "Ti", "Ti", "Ti", "Ti", "Ti", "Ti", "Ti", "Ti", "Ti", "Ti", "Ti", "Ti", "Ti", "Ti"], "cartesian_positions_angstrom": [[1.381, 5.347, -15.033], [4.455, 0.237, -15.088], [3.157, 2.699, -14.728], [1.201, 1.053, -13.358], [3.768, 5.724, -13.277], [1.208, 3.769, -12.779], [2.78, 2.454, -12.765], [5.439, 2.259, -12.1], [3.927, 0.951, -12.123], [5.108, 4.867, -11.874], [2.831, 7.253, -11.946], [2.584, 4.726, -11.739], [1.185, 6.257, -11.518], [3.969, 3.336, -11.257], [3.829, 5.952, -10.736], [4.604, 0.069, -10.402], [3.318, 2.118, -9.945], [1.61, 2.847, -8.961], [1.863, 6.203, -8.781], [4.619, 4.526, -8.668], [4.432, 1.221, -8.661], [0.877, 0.717, -8.12], [4.722, 2.892, -7.784], [3.146, 5.375, -7.625], [0.499, 5.46, -7.346], [3.494, 0.644, -7.107], [2.103, 2.896, -6.976], [1.569, 1.081, -6.326], [1.92, 4.682, -6.242], [4.319, 6.208, -6.244], [3.947, 2.602, -6.129], [3.858, 4.369, -5.425], [2.395, 6.593, -5.498], [5.469, 1.804, -5.249], [2.821, 1.798, -4.718], [1.197, 4.347, -4.504], [5.098, 6.552, -4.516], [1.357, 2.582, -3.738], [4.298, 1.05, -3.738], [4.627, 4.682, -3.738], [1.687, 6.214, -3.738], [0.873, 0.713, -2.982], [4.781, 2.919, -2.982], [3.157, 5.448, -2.76], [5.819, 5.448, -2.225], [3.536, 0.713, -2.003], [2.119, 2.919, -2.003], [4.349, 6.214, -1.246], [1.965, 4.682, -1.246], [1.635, 1.05, -1.246], [4.019, 2.582, -1.246], [3.865, 4.345, -0.489], [2.449, 6.551, -0.489], [5.49, 1.816, -0.267], [2.827, 1.816, 0.267], [1.203, 4.345, 0.489], [5.111, 6.551, 0.489], [1.357, 2.582, 1.246], [4.298, 1.05, 1.246], [4.627, 4.682, 1.246], [1.687, 6.214, 1.246], [0.873, 0.713, 2.003], [4.781, 2.919, 2.003], [3.157, 5.448, 2.225], [0.494, 5.448, 2.76], [3.536, 0.713, 2.982], [2.119, 2.919, 2.982], [4.349, 6.214, 3.738], [1.965, 4.682, 3.738], [1.635, 1.05, 3.738], [4.019, 2.582, 3.738], [3.853, 4.358, 4.513], [2.442, 6.556, 4.488], [5.486, 1.807, 4.699], [2.831, 1.814, 5.284], [1.177, 4.347, 5.466], [5.088, 6.547, 5.48], [4.326, 1.022, 6.201], [1.668, 6.17, 6.203], [1.348, 2.612, 6.233], [4.562, 4.779, 6.312], [4.779, 2.941, 6.896], [0.893, 0.72, 6.915], [3.045, 5.412, 7.222], [5.755, 5.478, 7.794], [2.048, 2.913, 8.085], [3.647, 0.744, 8.102], [3.877, 2.569, 8.454], [1.63, 0.829, 8.681], [1.976, 4.856, 8.776], [5.061, 6.475, 9.394], [4.582, 3.494, 9.773], [2.034, 6.773, 10.964], [3.598, 4.308, 11.055], [3.005, 0.731, 11.299], [1.916, 3.282, 11.368], [4.725, 6.77, 12.291], [0.571, 0.695, 12.426], [2.794, 5.585, 12.492], [4.342, 3.203, 12.55], [0.901, 4.33, 12.581], [2.446, 1.939, 12.635], [5.114, 1.903, 13.824], [1.986, 6.75, 13.903], [3.6, 4.438, 13.983], [1.647, 3.165, 15.271], [3.267, 0.676, 15.267], [5.49, 5.585, 15.426], [0.624, 0.769, 16.435], [2.816, 5.534, 16.472], [4.288, 3.12, 16.422], [4.653, 6.835, 17.988], [0.916, 4.285, 17.988], [2.477, 1.972, 18.106], [5.126, 1.927, 18.987], [1.934, 6.73, 18.956], [3.652, 4.521, 19.177], [3.22, 0.57, 20.583], [5.678, 5.538, 20.915], [1.69, 3.187, 20.576]]}}], "notes_on_the_results": {"notes": ["in cell 1 one or more of the contact's atoms have at least four O neighbours, as in their oxide, which the mixed layer's thickness can miss; the barrier is that of this reacted interface", "in cell 1 the two interfaces together hold much more O than the semiconductor's formula gives, as the search could add and remove atoms; a real contact with less O to draw on could have another barrier", "in its cell the two crystals have mixed, so the interface isn't abrupt: the barrier there is that of the mixed layer found, and not of the contact's own crystal and face, and the interface energy includes the heat of that reaction, as far as this thin cell and short search let it go", "the search could add or remove atoms at the chemical potentials given, as if from a reservoir, and the interface energy includes what that gained; had the two crystals been their only source, with pure elements left over, the same cells would give −2.94 J/m², or less if those elements reacted in turn"]}, "run_times": ["structure search with the learned potential PET-MAD (120 atoms): 584 s on 16 vCPUs (Intel Xeon).", "r²SCAN relaxation in our DFT code (120 atoms): 235 s on 16 vCPUs (AMD EPYC).", "r²SCAN single point in our DFT code (120 atoms): 702 s on 16 vCPUs (Intel Xeon)."]}